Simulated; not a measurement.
{"formula": "Ca2Ag2Ga3", "space_group": "C2/m", "property": "relaxed structure and formation energy", "method": {"name": "r²SCAN", "program": "dft", "known_error": "On alloys and other crystals with few anions or none in our tests, it missed measured formation enthalpies by 0.05 eV per atom and volumes by 1.5% on average. Its competing phases and elements may have used any of our builds. Put on one zero, their energies agreed within 0.13 meV per atom in nine of ten, but about one magnetic run in fifty ended in another state."}, "notes": ["A learned potential took the relaxation's first steps, and DFT finished it. No distortion of lower symmetry was looked for, except any that an order of spins or orbitals brings, so the crystal may be unstable against one.", "The hull is built from a list of measured and predicted phases of these elements, in the same method. Most of those were relaxed by a learned potential and then loosely by DFT, which in a few left the potential's cell as it was.", "In our tests the cohesive energies of 22 transition metals missed by 0.4 eV per atom on average, and a compound carries its elements' errors in proportion.", "The states at the Fermi level are averaged over about 0.1 eV.", "A label such as Ga1 counts that element's sites, in the structure's order.", "The formation energy is relative to fcc Ca, fcc Ag and α-Ga.", "Our list of phases has no other structure of this formula, so none was compared."], "structure": {"cell": {"a": 10.584, "b": 4.519, "c": 6.8, "beta": 115.45}, "sites": [["Ca", "4i", 0.3435, 0, 0.2325], ["Ag", "4i", 0.3663, 0, 0.7636], ["Ga", "2a", 0, 0, 0], ["Ga", "4i", 0.0963, 0, 0.427]], "relaxed_in": "r²SCAN", "before_relaxation": {"source": "a calculated one from the Alexandria database", "space_group": "C2/m", "cell": {"a": 10.662, "b": 4.546, "c": 6.927, "beta": 115.59}, "sites": [["Ca", "4i", 0.3441, 0, 0.2332], ["Ag", "4i", 0.3667, 0, 0.769], ["Ga", "2a", 0, 0, 0], ["Ga", "4i", 0.0988, 0, 0.4302]]}}, "values": {"formation_energy_eV_per_atom": -0.364, "energy_above_hull_meV_per_atom": 92, "cohesive_energy_eV_per_atom": 3.0, "band_gap_eV": 0.0, "states_at_fermi_level_per_eV_per_atom": 0.4, "unenhanced_sommerfeld_coefficient_mJ_per_K2_per_mol_of_atoms": 0.95, "density_g_per_cm3": 5.71, "volume_Å3_per_atom": 20.98, "magnetic_order": "none", "dimensions_of_bonding": 3, "is_polar": false, "nearest_neighbours_Å": {"Ga–Ga": 2.62, "Ag–Ga": 2.72, "Ca–Ag": 3.06}, "neighbours": {"Ca": "5 Ag at 3.06 to 3.51 Å, 8 Ga at 3.10 to 3.55 Å and 3 Ca (2 at 3.69 and 1 at 3.72 Å)", "Ag": "5 Ga (2 at 2.72, 2 at 2.78 and 1 at 2.79 Å), 5 Ca at 3.06 to 3.51 Å and 1 Ag at 3.24 Å", "Ga1": "2 Ga at 2.63 Å, 4 Ag at 2.78 Å and 6 Ca (2 at 3.28 and 4 at 3.55 Å)", "Ga2": "2 Ga at 2.62 and 2.63 Å, 3 Ag (2 at 2.72 and 1 at 2.79 Å) and 5 Ca (2 at 3.10, 2 at 3.31 and 1 at 3.40 Å)"}, "lowest_mixture_of_other_formulas": [{"formula": "CaGa2", "space_group": "P6_3/mmc", "share_of_atoms": 0.643, "formation_energy_eV_per_atom": -0.601, "structure_is_from": "the Materials Project"}, {"formula": "Ca2Ag7", "space_group": "Cmcm", "share_of_atoms": 0.321, "formation_energy_eV_per_atom": -0.218, "structure_is_from": "the Materials Project"}, {"formula": "Ag", "share_of_atoms": 0.036}], "energy_above_that_mixture_meV_per_atom": 92}, "notes_on_the_results": {"notes": ["No lower state came from starting with parallel or opposed spins."]}, "run_times": {"relaxation_and_ground_state": ["The learned potential PET-MAD, first guess at the structure, which DFT may not use (7 atoms): 14 s on 4 vCPUs (AMD EPYC).", "r²SCAN single point, 7 runs (7 atoms): from 7 s (240 k-points, light settings) to 29 s (240 k-points, spin-polarised, light settings) on 4 vCPUs (Intel Xeon), summing to 2.0 min.", "r²SCAN single point, 5 runs: from 6 s (7 atoms, 672 k-points) to 33 s (14 atoms, 128 k-points, spin-polarised, light settings) on 16 vCPUs, summing to 82 s.", "r²SCAN relaxation, 2 runs (7 atoms): 12 s (288 k-points, 6 steps) and 13 s (672 k-points, 4 steps) on 16 vCPUs.", "r²SCAN single point with band energies (7 atoms, 300 k-points, bands at 424 k-points): 23 s on 16 vCPUs (Intel Xeon).", "Together these used 44 vCPU-minutes."]}}